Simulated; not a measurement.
{"formula": "Mg2Ag3Zn2", "space_group": "C2/m", "property": "optical response and colour of a metal", "method": {"name": "r²SCAN", "program": "dft", "known_error": "In our tests on 21 metals, its reflectance near 633 nm missed the measured one by 4 percentage points in the median, but by 19 to 28 in copper, TiN and AuAl₂, and in an earlier test by 38 in VN."}, "notes": ["The spectrum is that of independent particles, without local fields or spin–orbit coupling. The free electrons' damping isn't calculated, but taken as 0.1 eV. The transitions between bands are smeared by 0.1 eV, and their lifetimes, which would smooth peaks and dips, are left out.", "A reflectance is a flat surface's at normal incidence, and the colour is that of its mirror reflection in daylight. They and ε are means over polarisations. The film is free-standing and has that mean ε, and the sunlight is AM1.5G. The sphere is far smaller than the wavelength, and a value for a range is a mean over photon energy. The dip is the lowest clear local minimum from 390 to 750 nm, and its place is only rough.", "r²SCAN puts the filled d bands of Ag too high, so any transitions from them begin too low, in a true metal by some tenths of an eV.", "The lowest plasmon is taken as the first energy at which ε₁ rises through zero with an ε₂ under 2, or under 5 if that zero is sharp. The strongest peak of energy loss can lie far higher. Over 8 eV ε₁ often grazes zero, so the plasmon can be many eV wide, and another zero could have counted. Its energy hasn't been tested against measurement."], "caution": "The crystal's structure or ground state is in some doubt; see the notes after the results.", "structure": {"cell": {"a": 9.916, "b": 3.224, "c": 7.338, "beta": 94.08}, "sites": [["Mg", "4i", 0.4195, 0, 0.2927], ["Ag", "2a", 0, 0, 0], ["Ag", "4i", 0.1443, 0, 0.4053], ["Zn", "4i", 0.2961, 0, 0.8779]], "relaxed_in": "r²SCAN", "starting_structure": "a calculated one from the Alexandria database"}, "values": {"unscreened_plasma_energy_of_free_electrons_eV": 7.5, "least_unscreened_plasma_energy_over_polarisations_eV": 7.3, "polarisation_of_plasmon_and_onset": "none, as they are those of the mean ε", "lowest_plasmon_eV": 9.07, "interband_onset_eV": null, "reflectance_percent": {"450 nm": 71, "550 nm": 67, "633 nm": 66, "650 nm": 66}, "permittivity_at_633_nm": {"ε1": -11, "ε2": 17}, "dip_in_reflectance": {"wavelength_nm": 610, "reflectance_percent": 65}, "interband_ε2": {"0.5 eV": 93, "0.75 eV": 36, "1 eV": 20, "1.25 eV": 15, "1.5 eV": 13, "2 eV": 17, "3 eV": 9.1, "5 eV": 2.4}, "plasmonic_quality_−ε1/ε2_at_633_nm": 0.62, "colour_CIELAB": {"L*": 85, "a*": 1, "b*": -3, "C*": 4}, "sunlight_absorbed_by_an_opaque_piece_percent": 23, "daylight_through_a_10_nm_film_percent": 22, "width_of_hyperbolic_range_eV": 0.0, "absorption_of_a_small_sphere_in_water_um2_per_um3": {"400 to 700 nm": 13, "700 to 1350 nm": 3.2}, "mean_interband_ε2_from_800_to_2500_nm": 29}, "ground_state": {"method": "r²SCAN", "program": "dft", "energy_above_hull_meV_per_atom": 25, "magnetic_order": "none"}, "notes_on_the_results": {"notes": ["The free electrons' plasma energy is 7.50 eV (7.6 perpendicular to the ab plane, 7.6 along b and 7.3 along a). With the transitions between bands, the lowest plasmon lies at 9.07 eV, where the mean ε₁ rises through zero and ε₂, with the free electrons' part, is 1.5.", "Up to 8 eV, the mean ε₂ of the transitions between bands has a local peak of 17 at 2.1 eV. It is already over 1 at 0.3 eV, the lowest energy that is looked at, so no onset is given. A clear window, in which it stays under 1 just above the plasmon, is looked for only where the plasmon lies under 5 eV.", "At 633 nm, depending on the polarisation, the reflectance runs from 63 to 68%, a contrast of 5 points.", "The absorption of a small sphere of it in water has no strong, clear peak between 0.5 and 5 eV, but rises to 219 μm² per μm³ by 5 eV. The sphere's plasmon needs ε₁ near −3.5 and a small ε₂.", "The remaining notes are on the crystal's structure and ground state.", "The crystal's relaxation moved far from the starting structure."]}, "run_times": {"this_property": ["r²SCAN single point with independent-particle optics (7 atoms, 588 k-points, 294-point k-mesh for the optics, 88 bands, k·p interpolation between the k-points): 97 s on 4 vCPUs (AMD EPYC)."]}}